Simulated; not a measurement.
{"formula": "MgSeO4", "space_group": "Pnma", "property": "point defect", "of": {"defect": "Al on Mg's site"}, "method": {"name": "r²SCAN supercell at one k-point, searched from several starting structures in PBEsol, corrected for its size, and set against HSE06's band edges", "program": "VASP 6.6.1, with our DFT code for the band edges and the permittivity, and pydefect 0.10.1 for the correction"}, "notes": ["Charges from +1 to −3 were calculated, in a supercell of 96 atoms whose images lie 11.3 Å apart. There, at one mean-value k-point, away from Γ, VASP relaxed 20 defect structures with PBEsol, and then, with r²SCAN, the best at each charge that the defect held. A relaxation stops, often at its first step in the second functional, once it is predicted to gain under 4 meV more in the first or 8 meV in the second, and that gain is counted. One that runs out of steps may have up to 50 meV left. The size correction (after Kumagai and Oba) uses a static permittivity of 7.2 to 8.5 by axis.", "The remaining notes are on the crystal's structure and ground state.", "The gap in r²SCAN is typically 20 to 30% too narrow, by our tests."], "caution": "Some of these results are doubtful; see the notes after them.", "structure": {"cell": {"a": 9.035, "b": 6.712, "c": 4.918}, "sites": [["Mg", "4a", 0, 0, 0], ["Se", "4c", 0.1808, 0.25, 0.4756], ["O", "4c", 0.1219, 0.25, 0.7941], ["O", "4c", 0.3644, 0.25, 0.4444], ["O", "8d", 0.1247, 0.0467, 0.3281]], "relaxed_in": "r²SCAN", "starting_structure": "a calculated one from the Materials Project"}, "values": {"host_band_gap_eV": 5.63, "stable_charges": null, "transition_levels": [{"charges": "+1/0", "above_valence_band_eV": null, "below_conduction_band_eV": null}, {"charges": "0/-1", "above_valence_band_eV": null, "below_conduction_band_eV": null}, {"charges": "-1/-2", "above_valence_band_eV": 4.78, "below_conduction_band_eV": 0.84}, {"charges": "-2/-3", "above_valence_band_eV": 5.11, "below_conduction_band_eV": 0.52}], "formation_energy_with_fermi_level_at_valence_band_top_eV": {"+1": -1.66, "0": null, "-1": 6.18, "-2": 10.97, "-3": 16.08}, "formation_energy_with_fermi_level_in_mid_gap_eV": null, "growth_for_these_energies": {"chemical_potentials_from_elements_at_0_K_eV": {"Al": -7.61, "Mg": -6.13}, "in_equilibrium_with": ["solid MgSeO₃ (structure by analogy)", "solid Al₂O₃ from the Materials Project", "solid Al₂(SeO₃)₃ (structure by analogy)"]}, "unpaired_electrons": {"+1": 0, "0": 1, "-1": 0, "-2": 1, "-3": 0}}, "ground_state": {"method": "r²SCAN", "program": "our DFT code", "energy_above_hull_meV_per_atom": 0, "magnetic_order": "none"}, "notes_on_the_results": {"notes": ["Aligned by the mean electrostatic potential, HSE06's valence-band top lies 0.87 eV below r²SCAN's, and its conduction-band bottom 0.48 eV above r²SCAN's, whose gap is 4.27 eV with the supercell's settings. Unless it is said below, a deep level stays put while those edges move, so its depth changes by that edge's shift.", "The charges' crossing (+1/−1) lies 3.92 eV above the valence-band top.", "At a charge of +1, it has 6 O at 1.85 to 2.09 Å, where Mg had 6 O at 1.99 to 2.25 Å. At a charge of −1, it has 5 O at 1.83 to 1.94 Å, where Mg had 6 O at 1.99 to 2.25 Å (of which 1 O is now 2.58 Å away), and lies 0.4 Å off the site, and one O atom has moved 1.3 Å off its site. At a charge of −2, with one unpaired electron and 85% of the atoms' spin on two O and one Se, it has 5 O at 1.79 to 1.94 Å, where Mg had 6 O at 1.99 to 2.25 Å (of which 1 O is now 2.83 Å away), and lies 0.5 Å off the site, and one O atom has moved 1.3 Å off its site. At a charge of −3, it has 5 O at 1.71 to 1.96 Å, where Mg had 6 O at 1.99 to 2.25 Å (of which 1 O is now 2.91 Å away), and lies 0.6 Å off the site, and one O atom has moved 1.3 Å off its site. At a charge of 0 the defect has the localised electron. 26% of its orbital is on one O, with 26% on one Se and 38% in all on three more O nearby. The first O's bond to Se, of 1.69 Å, lengthens by 0.26 Å, its bond to Al, of 2.03 Å, shortens by 0.20 Å, and its bond to Mg, of 2.44 Å, shortens by 0.37 Å. The O moves 0.36 Å relative to those neighbours.", "By these energies the crystal can't form from O₂ at 1000 K and 1 bar (−1.10 eV for O), so the growth that needs the least of that gas is taken, whether or not it is the best.", "The following capture's numbers are only for information, and aren't settled, since the energy of one of its two charges isn't. At a charge of 0 the defect can capture a hole from the valence-band top, which frees 3.48 eV. The atoms then move, by 3.6 amu^½ Å in mass-weighted distance, and give 1.93 eV to phonons, so the emission peaks at 1.55 eV. Of that relaxation, 0.36 eV is the correction for the cell's size, mostly for the ions' polarisation beyond it. The motion and its forces are only those within the cell. By the forces that set off that motion, the phonons' mean energy is 57 meV, and so the Huang–Rhys factor is 34. That makes the band 0.78 eV wide at half its height in the cold, and 0.87 eV at 300 K. The two states' parabolas cross 0.31 eV up, which is the classical barrier to capture without light. Any error in HSE06's gap passes into these energies.", "At a charge of 0 the electron is loosely trapped. In our tests such ones came out up to 1.1 eV deeper than in HSE06, so that charge's energy and levels aren't settled. That charge may be the lowest in mid-gap, so the energy there isn't settled.", "These numbers aren't settled, and are only for information. The charges that came out stable are +1, 0, −1, −2 and −3. With the Fermi level at the valence-band top, the formation energy came out at 1.81 eV at a charge of 0. A localised carrier's energy is from an orbital of the distorted cell without it, and moves with its band edge from r²SCAN to HSE06. Counted from the valence-band top, the runs put the level (+1/0) at 3.48 eV and the level (0/−1) at 4.37 eV. In mid-gap the formation energy came out at 1.15 eV.", "With the Fermi level less than 1.66 eV above the valence-band top, or less than 0.27 eV below the conduction-band bottom, its energy is below zero, so it would form until it had pushed the Fermi level back.", "The size correction reaches 1.8 eV, so the energy at a charge of −3 is less sure. By this method, the last electron at a charge of −2 and −3 is bound hardly more deeply, if at all, than one that traps itself in the perfect crystal, which gains 1.25 eV with its self-interaction avoided. So it may belong or pass to the host, and those charges may not be stable. This Al has its usual valence at a charge of +1, so at −2 and −3 the last electrons may be trapped on the host's atoms beside it. Only the nearest neighbours are listed, so longer bonds may be left out. HSE06 often makes so wide a gap too narrow, by a few tenths of an eV or, in the widest, by over 2 eV, so levels may lie further from one edge or both than is given, and one just inside the true gap may be missed. The edges' error also passes into the formation energies of charged states, and of those with a shallow or localised carrier.", "Another form of this crystal is 2 meV per atom lower, so this one may be unstable to a distortion that this supercell can't hold."], "on_the_method": {"known_error": "Twenty donors' levels were 0.15 eV from measured ones on average, but the seven deeper than 0.1 eV were 0.4 off and the worst 1.4; formation energies were 0.5 eV off for Schottky and Frenkel pairs, nearly all in halides, and a like calculation of neutral oxygen vacancies was 0.8 eV off."}}, "run_times": {"this_property": ["Our DFT code, r²SCAN single point (24 atoms, 36 k-points): 13 s on 4 vCPUs (AMD EPYC).", "Our DFT code, HSE06 single point with band energies (24 atoms, 16 k-points, bands at 2 k-points): 80 s on 16 vCPUs (AMD EPYC).", "Our DFT code, r²SCAN single point with band energies (24 atoms, 90 k-points, bands at 4 k-points): 21 s on 4 vCPUs (AMD EPYC).", "Our DFT code, r²SCAN DFPT Γ-point phonons, permittivity and Born charges with their ground state (24 atoms, 36 k-points, further k-points of its own for the field's response): 57 s on 16 vCPUs (AMD EPYC).", "pydefect, finite-size charge corrections, 28 runs: 2 to 4 s each on 4 vCPUs (AMD EPYC), summing to 84 s.", "Its runs, timed or not, include those on the perfect crystal, and any on an element, but not those behind its hull of competing phases."]}}